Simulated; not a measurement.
{"series": "The ions of ZrF₂₋ₙ(OH)ₙ, in the gas", "what_changes": "the number of F ligands that OH replaces, n", "about": "These values are gathered from the members' own records, and the series may have further members that aren't given here. A pair of members is compared in the methods that have both. The methods disagree on it if two put it in opposite orders, each by more than any stated margin, and it's otherwise too close to tell if one is within that margin. Signs are counted likewise. A percentage is null where the mean size is within the margin. Agreement between methods doesn't show that they're right.", "quantities": [{"quantity": "the vertical ionisation energy, in eV", "methods_and_checks": ["Single points in PySCF, in a triple-zeta basis with diffuse functions (quadruple zeta for CCSD(T)), on ωB97X-D3(BJ) structures, with a shared spin–orbit shift and, unless the value is vertical, zero-point energy. A member may never have been made. The check that follows covers only the members that are marked as within it. On 24 measured vertical ionisation energies of transition metals' compounds (d⁰ and d¹⁰ halides and oxides, metallocenes and two carbonyls), ωB97M-V is off by a mean of 0.22 eV (2.3%), which passes the limit of 5% that was set beforehand, as do its trends."], "members": [{"member": "ZrF(OH)", "note": "The lowest state of ZrF(OH)⁺ at the neutral's structure differs from the neutral's by more than one electron's orbital, so a spectrum's first strong band may be another's. The singlet of ZrF(OH) lies too close to its triplet to be sure of its spin.", "ωB97M-V": 6.75, "PBE0-D3(BJ)": 6.93, "r²SCAN-D4": 6.96, "B2GP-PLYP-D3(BJ)": 6.87, "CCSD(T)": 6.94}, {"member": "Zr(OH)2", "note": "The methods disagree on the spin of Zr(OH)2: the singlet is lower in ωB97M-V, by up to 0.05 eV. The relaxed Zr(OH)2 is taken as the triplet in every method. The lowest state of Zr(OH)2⁺ at the neutral's structure differs from the neutral's by more than one electron's orbital, so a spectrum's first strong band may be another's.", "ωB97M-V": 6.29, "PBE0-D3(BJ)": 6.47, "r²SCAN-D4": 6.51, "B2GP-PLYP-D3(BJ)": 6.42, "CCSD(T)": 6.5}], "agreement": {"margin": 0.05, "all methods": {"on_each_member's_sign": {"agree": 2, "disagree": 0}, "on_each_pair's_order": {"agree": 1, "disagree": 0}}, "PBE0-D3(BJ) against ωB97M-V": {"on_each_member's_sign": {"agree": 2, "disagree": 0}, "on_each_pair's_order": {"agree": 1, "disagree": 0}, "mean_difference": 0.18, "mean_absolute_difference_as_percent_of_the_mean_size": 2.8, "mean_absolute_difference_in_changes_between_members_as_percent_of_their_mean_size": 0.0}, "r²SCAN-D4 against ωB97M-V": {"on_each_member's_sign": {"agree": 2, "disagree": 0}, "on_each_pair's_order": {"agree": 1, "disagree": 0}, "mean_difference": 0.215, "mean_absolute_difference_as_percent_of_the_mean_size": 3.3, "mean_absolute_difference_in_changes_between_members_as_percent_of_their_mean_size": 2.2}, "B2GP-PLYP-D3(BJ) against ωB97M-V": {"on_each_member's_sign": {"agree": 2, "disagree": 0}, "on_each_pair's_order": {"agree": 1, "disagree": 0}, "mean_difference": 0.125, "mean_absolute_difference_as_percent_of_the_mean_size": 1.9, "mean_absolute_difference_in_changes_between_members_as_percent_of_their_mean_size": 2.2}, "CCSD(T) against ωB97M-V": {"on_each_member's_sign": {"agree": 2, "disagree": 0}, "on_each_pair's_order": {"agree": 1, "disagree": 0}, "mean_difference": 0.2, "mean_absolute_difference_as_percent_of_the_mean_size": 3.1, "mean_absolute_difference_in_changes_between_members_as_percent_of_their_mean_size": 4.3}}}, {"quantity": "the adiabatic ionisation energy, in eV", "methods_and_checks": ["Single points in PySCF, in a triple-zeta basis with diffuse functions (quadruple zeta for CCSD(T)), on ωB97X-D3(BJ) structures, with a shared spin–orbit shift and, unless the value is vertical, zero-point energy. A member may never have been made. Each ion has the lowest form that any start reached. Other isomers weren't searched for, and may lie lower. The check that follows covers only the members that are marked as within it. On 23 measured adiabatic ionisation energies of transition metals' compounds (small oxides, carbonyls, Cp compounds and three monofluorides), ωB97M-V is off by a mean of 0.22 eV (2.9%), which passes the limit of 5% that was set beforehand, as do its trends."], "members": [{"member": "ZrF(OH)", "note": "The singlet of ZrF(OH) lies too close to its triplet to be sure of its spin.", "ωB97M-V": 6.58, "PBE0-D3(BJ)": 6.67, "r²SCAN-D4": 6.65, "B2GP-PLYP-D3(BJ)": 6.66, "CCSD(T)": 6.68}, {"member": "Zr(OH)2", "note": "The methods disagree on the spin of Zr(OH)2: the singlet is lower in ωB97M-V, by up to 0.05 eV. The relaxed Zr(OH)2 is taken as the triplet in every method.", "ωB97M-V": 6.05, "PBE0-D3(BJ)": 6.12, "r²SCAN-D4": 6.11, "B2GP-PLYP-D3(BJ)": 6.12, "CCSD(T)": 6.15}], "agreement": {"margin": 0.05, "all methods": {"on_each_member's_sign": {"agree": 2, "disagree": 0}, "on_each_pair's_order": {"agree": 1, "disagree": 0}}, "PBE0-D3(BJ) against ωB97M-V": {"on_each_member's_sign": {"agree": 2, "disagree": 0}, "on_each_pair's_order": {"agree": 1, "disagree": 0}, "mean_difference": 0.08, "mean_absolute_difference_as_percent_of_the_mean_size": 1.3, "mean_absolute_difference_in_changes_between_members_as_percent_of_their_mean_size": 3.8}, "r²SCAN-D4 against ωB97M-V": {"on_each_member's_sign": {"agree": 2, "disagree": 0}, "on_each_pair's_order": {"agree": 1, "disagree": 0}, "mean_difference": 0.065, "mean_absolute_difference_as_percent_of_the_mean_size": 1.0, "mean_absolute_difference_in_changes_between_members_as_percent_of_their_mean_size": 1.9}, "B2GP-PLYP-D3(BJ) against ωB97M-V": {"on_each_member's_sign": {"agree": 2, "disagree": 0}, "on_each_pair's_order": {"agree": 1, "disagree": 0}, "mean_difference": 0.075, "mean_absolute_difference_as_percent_of_the_mean_size": 1.2, "mean_absolute_difference_in_changes_between_members_as_percent_of_their_mean_size": 1.9}, "CCSD(T) against ωB97M-V": {"on_each_member's_sign": {"agree": 2, "disagree": 0}, "on_each_pair's_order": {"agree": 1, "disagree": 0}, "mean_difference": 0.1, "mean_absolute_difference_as_percent_of_the_mean_size": 1.6, "mean_absolute_difference_in_changes_between_members_as_percent_of_their_mean_size": 0.0}}}, {"quantity": "the adiabatic electron affinity, in eV", "methods_and_checks": ["Single points in PySCF, in a triple-zeta basis with diffuse functions (quadruple zeta for CCSD(T)), on ωB97X-D3(BJ) structures, with a shared spin–orbit shift and, unless the value is vertical, zero-point energy. A member may never have been made. Each ion has the lowest form that any start reached. Other isomers weren't searched for, and may lie lower. The check that follows covers only the members that are marked as within it. On 36 measured adiabatic electron affinities of transition metals' compounds (mostly oxides and carbonyls, with only two halides), ωB97M-V is off by a mean of 0.20 eV (9.8%), which passes the limit of 12% that was set beforehand, as do its trends."], "members": [{"member": "ZrF(OH)", "note": "The singlet of ZrF(OH) lies too close to its triplet to be sure of its spin.", "ωB97M-V": 0.88, "PBE0-D3(BJ)": 0.67, "r²SCAN-D4": 0.65, "B2GP-PLYP-D3(BJ)": 0.83, "CCSD(T)": 0.96}, {"member": "Zr(OH)2", "note": "The methods disagree on the spin of Zr(OH)2: the singlet is lower in ωB97M-V, by up to 0.05 eV. The relaxed Zr(OH)2 is taken as the triplet in every method.", "ωB97M-V": 0.65, "PBE0-D3(BJ)": 0.45, "r²SCAN-D4": 0.41, "B2GP-PLYP-D3(BJ)": 0.59, "CCSD(T)": 0.73}], "agreement": {"margin": 0.05, "all methods": {"on_each_member's_sign": {"agree": 2, "disagree": 0}, "on_each_pair's_order": {"agree": 1, "disagree": 0}}, "PBE0-D3(BJ) against ωB97M-V": {"on_each_member's_sign": {"agree": 2, "disagree": 0}, "on_each_pair's_order": {"agree": 1, "disagree": 0}, "mean_difference": -0.205, "mean_absolute_difference_as_percent_of_the_mean_size": 26.8, "mean_absolute_difference_in_changes_between_members_as_percent_of_their_mean_size": 4.3}, "r²SCAN-D4 against ωB97M-V": {"on_each_member's_sign": {"agree": 2, "disagree": 0}, "on_each_pair's_order": {"agree": 1, "disagree": 0}, "mean_difference": -0.235, "mean_absolute_difference_as_percent_of_the_mean_size": 30.7, "mean_absolute_difference_in_changes_between_members_as_percent_of_their_mean_size": 4.3}, "B2GP-PLYP-D3(BJ) against ωB97M-V": {"on_each_member's_sign": {"agree": 2, "disagree": 0}, "on_each_pair's_order": {"agree": 1, "disagree": 0}, "mean_difference": -0.055, "mean_absolute_difference_as_percent_of_the_mean_size": 7.2, "mean_absolute_difference_in_changes_between_members_as_percent_of_their_mean_size": 4.3}, "CCSD(T) against ωB97M-V": {"on_each_member's_sign": {"agree": 2, "disagree": 0}, "on_each_pair's_order": {"agree": 1, "disagree": 0}, "mean_difference": 0.08, "mean_absolute_difference_as_percent_of_the_mean_size": 10.5, "mean_absolute_difference_in_changes_between_members_as_percent_of_their_mean_size": 0.0}}}, {"quantity": "the peak of the total cross section for ionisation by electrons, in Å²", "methods_and_checks": ["The binary-encounter-Bethe (BEB) model, on PySCF's Hartree–Fock orbitals with its threshold moved to DFT's ionisation energy, or on G₀W₀'s levels from ωB97X-D3(BJ). Both have core potentials beyond Ne. On 1 measured peak cross section of a transition metal's compound, BEB on Hartree–Fock's levels is off by 0.30 Å² (2.0%), but that is too few to judge."], "members": [{"member": "ZrF(OH)", "note": "The singlet of ZrF(OH) lies too close to its triplet to be sure of its spin.", "BEB on Hartree–Fock's levels": 7.47, "BEB on G₀W₀'s levels": 8.82}, {"member": "Zr(OH)2", "note": "The methods disagree on the spin of Zr(OH)2: the singlet is lower in ωB97M-V, by up to 0.05 eV. The relaxed Zr(OH)2 is taken as the triplet in every method.", "BEB on Hartree–Fock's levels": 8.77, "BEB on G₀W₀'s levels": 10.3}], "agreement": {"BEB on G₀W₀'s levels against BEB on Hartree–Fock's levels": {"on_each_member's_sign": {"agree": 2, "disagree": 0}, "on_each_pair's_order": {"agree": 1, "disagree": 0}, "mean_difference": 1.44, "mean_absolute_difference_as_percent_of_the_mean_size": 17.7, "mean_absolute_difference_in_changes_between_members_as_percent_of_their_mean_size": 13.8}}}, {"quantity": "the mean static electronic polarisability, in Å³", "methods_and_checks": ["ωB97M-V without its VV10 term, in PySCF, with all electrons in x2c-TZVPPall and diffuse functions. The polarisability is the electronic part alone, from the dipole in small static fields. The check that follows covers only the members that are marked as within it. On 16 measured polarisabilities (of hydrides, halides, three metallocenes and OsO4), ωB97M-V is off by a mean of 0.31 Å³ (3.6%), which passes the limit of 6% that was set beforehand, as do its trends."], "members": [{"member": "ZrF(OH)", "note": "The singlet of ZrF(OH) lies too close to its triplet to be sure of its spin.", "ωB97M-V": 12.6}, {"member": "Zr(OH)2", "note": "The methods disagree on the spin of Zr(OH)2: the singlet is lower in ωB97M-V, by up to 0.05 eV. The relaxed Zr(OH)2 is taken as the triplet in every method.", "ωB97M-V": 13.6}]}]}